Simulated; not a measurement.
{"formula": "C11H16O6", "space_group": "P2_1", "property": "relaxed structure and formation energy", "method": {"name": "r²SCAN+rVV10", "program": "dft", "known_error": "On molecular and organic crystals with hydrogen in our tests, none with a Hubbard U, it put 14 formation energies 0.1 eV per atom below their measured enthalpies, and made volumes 5% too small, on average. Its competing phases and elements may have used any of our builds. Put on one zero, their energies agreed within 0.13 meV per atom in nine of ten, but about one magnetic run in fifty ended in another state."}, "notes": ["The hull is built from a list of measured and predicted phases of these elements, in the same method. Most of those were relaxed by a learned potential and then loosely by DFT, which in a few left the potential's cell as it was.", "The formation energy leaves out zero-point energy, which matters with so much hydrogen.", "The cohesive energy is relative to free atoms, and not to free molecules.", "An organic compound can lie far above the hull and still keep, since its bonds change only over high barriers.", "The groups are judged by their atoms' distances, and leave out bonds to metals.", "A label such as C1 counts that element's sites, in the structure's order.", "The formation energy is relative to graphite, H₂ molecules and O₂ molecules.", "Our list of phases has no other structure of this formula, so none was compared.", "In a crystal of molecules, the gap in r²SCAN+rVV10 was typically 35 to 45% narrower than by G₀W₀ in our tests."], "values": {"formation_energy_eV_per_atom": -0.428, "energy_above_hull_meV_per_atom": 193, "cohesive_energy_eV_per_atom": 4.65, "band_gap_eV": 4.68, "gap_is_direct": false, "least_direct_gap_eV": 4.69, "density_g_per_cm3": 1.37, "volume_Å3_per_atom": 8.95, "magnetic_order": "none", "covalent_groups_of_non_metals_per_formula_unit": {"C11H16O6": 1}, "dimensions_of_bonding": 0, "is_polar": true, "nearest_neighbours_Å": {"H–O": 0.97, "C–H": 1.09, "C–O": 1.21}, "neighbours": {"C1, C5 and C9": "3 H at 1.09 Å and 1 C at 1.49 to 1.52 Å", "C2": "1 O at 1.43 Å and 3 C (2 at 1.52 and 1 at 1.54 Å)", "C3, C6 and C8": "1 H at 1.09 to 1.10 Å, 1 O at 1.42 to 1.45 Å and 2 C at 1.49 to 1.54 Å", "C4 and C7": "2 O at 1.21 to 1.35 Å (123° apart) and 1 C at 1.49 Å", "C10": "1 H at 1.09 Å and 2 C at 1.33 and 1.50 Å (C–C–C 125°)", "C11": "1 H at 1.09 Å and 2 C at 1.33 and 1.49 Å (C–C–C 122°)", "H1": "1 O at 0.97 Å, facing 1 O at 2.04 Å (O–H···O 132°)", "H2, H3, H4, H5, H6, H8, H9, H10, H11, H12, H13, H14, H15 and H16": "1 C at 1.09 to 1.10 Å", "H7": "1 O at 0.98 Å, facing 1 O at 1.73 Å (O–H···O 170°)", "O1 and O4": "1 H at 0.97 to 0.98 Å and 1 C at 1.42 to 1.43 Å", "O2 and O3": "1 C at 1.21 Å", "O5 and O6": "2 C at 1.35 to 1.45 Å (115 to 117° apart)"}, "lowest_mixture_of_other_formulas": [{"formula": "H2O", "space_group": "R-3", "share_of_atoms": 0.545, "formation_energy_eV_per_atom": -1.067, "structure_is_from": "the Materials Project"}, {"formula": "C", "share_of_atoms": 0.303}, {"formula": "CH4", "space_group": "I-43m", "share_of_atoms": 0.151, "formation_energy_eV_per_atom": -0.258, "structure_is_from": "the Materials Project"}], "energy_above_that_mixture_meV_per_atom": 193}, "structure": {"cell": {"a": 7.693, "b": 8.361, "c": 9.248, "beta": 96.57}, "sites": [["C", "2a", 0.0682, 0, 0.3217], ["C", "2a", 0.0919, 0.5863, 0.636], ["C", "2a", 0.1505, 0.7145, 0.7484], ["C", "2a", 0.1581, 0.6979, 0.0056], ["C", "2a", 0.216, 0.5976, 0.1356], ["C", "2a", 0.2445, 0.4721, 0.6149], ["C", "2a", 0.2827, 0.0507, 0.8378], ["C", "2a", 0.3018, 0.8118, 0.7027], ["C", "2a", 0.3522, 0.144, 0.9697], ["C", "2a", 0.4152, 0.5586, 0.6139], ["C", "2a", 0.4443, 0.7092, 0.6572], ["H", "2a", 0.0238, 0.5976, 0.425], ["H", "2a", 0.0396, 0.9389, 0.2176], ["H", "2a", 0.0407, 0.7927, 0.7644], ["H", "2a", 0.1132, 0.9107, 0.4032], ["H", "2a", 0.1108, 0.5131, 0.1489], ["H", "2a", 0.1731, 0.0865, 0.3133], ["H", "2a", 0.1238, 0.3045, 0.4933], ["H", "2a", 0.2515, 0.8912, 0.6139], ["H", "2a", 0.2558, 0.3851, 0.7045], ["H", "2a", 0.2423, 0.198, 0.0163], ["H", "2a", 0.2351, 0.6718, 0.2328], ["H", "2a", 0.3329, 0.5289, 0.1214], ["H", "2a", 0.4333, 0.2418, 0.9364], ["H", "2a", 0.4311, 0.0716, 0.0498], ["H", "2a", 0.4297, 0.266, 0.3488], ["H", "2a", 0.5195, 0.4892, 0.5743], ["O", "2a", 0.0494, 0.6738, 0.5039], ["O", "2a", 0.0742, 0.8205, 0.006], ["O", "2a", 0.1622, 0.0943, 0.7507], ["O", "2a", 0.2079, 0.3901, 0.4799], ["O", "2a", 0.2067, 0.6328, 0.8826], ["O", "2a", 0.3704, 0.9128, 0.824]], "relaxed_in": "r²SCAN+rVV10", "before_relaxation": {"source": "a measured one from the Crystallography Open Database", "space_group": "P2_1", "cell": {"a": 7.935, "b": 8.656, "c": 9.389, "beta": 97.87}, "sites": [["C", "2a", 0.0608, 0, 0.3187], ["C", "2a", 0.0916, 0.5864, 0.6407], ["C", "2a", 0.1478, 0.7127, 0.7507], ["C", "2a", 0.1498, 0.6921, 0.0049], ["C", "2a", 0.2139, 0.597, 0.1337], ["C", "2a", 0.2412, 0.4785, 0.6219], ["C", "2a", 0.2848, 0.0422, 0.8373], ["C", "2a", 0.2949, 0.8068, 0.7066], ["C", "2a", 0.3478, 0.124, 0.9728], ["C", "2a", 0.4055, 0.5639, 0.6205], ["C", "2a", 0.4325, 0.7087, 0.6633], ["H", "2a", 0.027, 0.6114, 0.4423], ["H", "2a", 0.0305, 0.9511, 0.2271], ["H", "2a", 0.0518, 0.7808, 0.7617], ["H", "2a", 0.096, 0.923, 0.3902], ["H", "2a", 0.1196, 0.5492, 0.1705], ["H", "2a", 0.1524, 0.0713, 0.3132], ["H", "2a", 0.1553, 0.3177, 0.4997], ["H", "2a", 0.2509, 0.8731, 0.6254], ["H", "2a", 0.255, 0.4029, 0.7003], ["H", "2a", 0.2573, 0.1331, 0.0305], ["H", "2a", 0.274, 0.662, 0.2063], ["H", "2a", 0.2892, 0.5186, 0.107], ["H", "2a", 0.3867, 0.2251, 0.951], ["H", "2a", 0.44, 0.0668, 0.0247], ["H", "2a", 0.4589, 0.2501, 0.3336], ["H", "2a", 0.4948, 0.5115, 0.5873], ["O", "2a", 0.0445, 0.6716, 0.5101], ["O", "2a", 0.0614, 0.8024, 0.0031], ["O", "2a", 0.175, 0.0878, 0.7474], ["O", "2a", 0.2052, 0.3986, 0.4877], ["O", "2a", 0.2052, 0.6352, 0.8854], ["O", "2a", 0.3639, 0.9043, 0.8269]]}}, "measured": ["Measured at an unlisted temperature: a = 7.935 Å, b = 8.656 Å, c = 9.389 Å and β = 97.87° (Acta Crystallographica C, 1999; COD 2008852). The relaxed volume is 7.5% smaller. In the measured cell, the relaxed fractional coordinates put every atom but H within 0.17 Å of its measured place, and every H within 0.56 Å. A measured place of H is often rough, above all where it was found with X-rays, which hardly see H and put it too near the atom that it is bonded to."], "notes_on_the_results": {"notes": ["DFT reaches this structure both by itself and after a learned potential has taken the relaxation's first steps. No distortion of lower symmetry was looked for, except any that an order of spins or orbitals brings, so the crystal may be unstable against one.", "Its volume ends 7% smaller than in the measured structure from which it began. The calculation leaves out thermal and zero-point expansion.", "The strongest bonds, judged by their lengths, form separate C₁₁H₁₆O₆ groups, and the shortest contact between those is H–O at 1.73 Å. Between atoms other than H it is O–O at 2.70 Å.", "No moments survive from a start with parallel spins.", "The band gap is indirect, from the zone-boundary point k = (0, 0, 0.5) to the zone-boundary point k = (0.5, 0, −0.5). The least direct gap lies at the zone-boundary point k = (0.5, 0, −0.5). Here k is in the reciprocal axes of the conventional cell."]}, "run_times": {"relaxation_and_ground_state": ["The learned potential PET-MAD, first guess at the structure, which DFT may not use (66 atoms): 55 s on 4 vCPUs (AMD EPYC).", "r²SCAN+rVV10 single point, 2 runs (66 atoms, 3×3×3 k-mesh, spin-polarised): 29 to 35 s each on 16 vCPUs (Intel Xeon).", "r²SCAN+rVV10 relaxation, 4 runs (66 atoms): from 36 s (12 k-points, 15 steps) to 1.7 min (3×3×3 k-mesh, 16 steps) on 16 vCPUs (Intel Xeon), summing to 4.6 min.", "r²SCAN+rVV10 single point with band energies, 3 runs (66 atoms, 3×3×3 k-mesh): from 20 s (bands at 10 k-points) to 51 s (bands at 47 k-points) on 16 vCPUs (Intel Xeon), summing to 1.9 min.", "Together these used 2.1 vCPU-hours."]}}